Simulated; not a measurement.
{"formula": "Sr12As6N", "space_group": "R-3", "property": "electric field gradients and quadrupole couplings", "method": {"name": "r²SCAN+rVV10", "program": "dft", "known_error": "In our tests on 74 crystals, none a known magnet or with a U, 83 quadrupole couplings lay typically 10% from the measured ones, but small ones can be far off, and in four salts with nearly degenerate d orbitals Fe's Mössbauer splittings were mostly 1.6 to 3 times too large."}, "notes": ["The gradients are for atoms at rest. Vzz is the tensor's principal value of largest size. A coupling is the size of eQVzz/h, for the isotope's tabulated quadrupole moment Q (Stone, IAEA, INDC(NDS)-0833, 2021). A site's number counts its element's sites in the structure's order.", "The gradients are those of the magnetic state, whose order, uneven filling of the orbitals or slight distortion can give a site a gradient or an asymmetry that the structure's symmetry forbids. Where it makes a site's atoms differ, the largest is given. An NQR line leaves out the hyperfine field of that order, which would split it.", "The remaining notes are on the crystal's structure and ground state.", "r²SCAN+rVV10 can give a metal moments that are too large, or that the real one lacks, and can choose the wrong order."], "caution": "Some of these results are doubtful; see the notes after them.", "structure": {"cell": {"a": 13.226, "c": 12.646}, "sites": [["Sr", "18f", 0.031, 0.2089, 0.3961], ["Sr", "18f", 0.0516, 0.1874, 0.885], ["As", "18f", 0.053, 0.2826, 0.6465], ["N", "3a", 0, 0, 0]], "relaxed_in": "r²SCAN+rVV10", "starting_structure": "a calculated one from the Alexandria database"}, "values": {"sites": {"Sr1": {"Vzz_1e21_V_per_m2": 5.22, "asymmetry": 0.5, "isotope": "87Sr", "quadrupole_coupling_size_MHz": 38.5, "highest_NQR_line_MHz": 6.29}, "Sr2": {"Vzz_1e21_V_per_m2": -7.77, "asymmetry": 0.85, "isotope": "87Sr", "quadrupole_coupling_size_MHz": 57.3, "highest_NQR_line_MHz": 8.97}, "As": {"Vzz_1e21_V_per_m2": -4.3, "asymmetry": 0.6, "Vzz_axis": "towards a neighbouring Sr", "isotope": "75As", "quadrupole_coupling_size_MHz": 32.4, "highest_NQR_line_MHz": 17.1}, "N": {"Vzz_1e21_V_per_m2": -0.1, "asymmetry": 0.0, "isotope": "14N", "quadrupole_coupling_size_MHz": 0.049, "highest_NQR_line_MHz": 0.037}}}, "ground_state": {"method": "r²SCAN+rVV10", "program": "dft", "energy_above_hull_meV_per_atom": 89, "magnetic_order": "ferromagnetic", "kind_of_order_is_decided_in_this_method": false}, "notes_on_the_results": {"notes": ["By Löwdin's projections, As's p orbital along the axis of Vzz holds 1.39 electrons, and the two across it 1.36 each on average. These counts move charge from anions to cations, so they compare only between sites with like neighbours, and to about 0.03 electron. In our tests an imbalance of under 0.2 electron followed the gradient poorly.", "At Sr1, Sr2 and N, a coarser mesh of k-points may change the gradient by up to a quarter, or by 0.04 × 10²¹ V/m² where it is small.", "Where the asymmetry is near 1, Vzz's sign and axis say little.", "The remaining notes are on the crystal's structure and ground state.", "The magnetic order is undecided, since a rougher run with opposed spins, which are slight within the atomic spheres, ended near or below parallel spins and wasn't followed up.", "The ground state's bands, in r²SCAN+rVV10, touch or overlap only slightly, and that functional can close a real gap."]}, "run_times": {"this_property": ["r²SCAN+rVV10 single point with electric field gradients, 2 runs (19 atoms, spin-polarised): 3.0 min (320 k-points) and 3.0 min (160 k-points) on 16 vCPUs (Intel Xeon).", "r²SCAN+rVV10 single point (19 atoms, 160 k-points, spin-polarised): 2.3 min on 16 vCPUs (Intel Xeon).", "Together these used 2.2 vCPU-hours."]}}